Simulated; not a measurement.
{"formula": "KEuI3", "space_group": "Cmcm", "property": "relaxed structure and formation energy", "method": {"name": "r²SCAN+rVV10", "program": "our DFT code"}, "notes": ["A learned potential took the relaxation's first steps, and DFT finished it. No distortion of lower symmetry was looked for, except any that an order of spins or orbitals brings, so the crystal may be unstable against one.", "The values with spin–orbit coupling rest on a further run, with no atom moved and the spins started along c. All the others leave it out. In our tests on six compounds, our DFT code and VASP differed by 0.01 eV per atom on average in the coupling's effect on the formation energy.", "The hull is built from a list of measured and predicted phases of these elements, in the same method. Most of those were relaxed by a learned potential and then loosely by DFT, which in a few left the potential's cell as it was.", "A label such as I1 counts that element's sites, in the structure's order.", "The formation energy is relative to bcc K, distorted bcc Eu (antiferromagnetic in r²SCAN+rVV10) and solid I₂.", "Our list of phases has no other structure of this formula, so none was compared.", "r²SCAN can make the volume of a compound of divalent Eu 5% too small.", "With spin–orbit coupling a gap in r²SCAN+rVV10 is usually too narrow, so it needn't be nearer the real one than the gap without.", "r²SCAN+rVV10 can choose the wrong magnetic order, or give one to a crystal that really has none."], "caution": "Some of these results are doubtful; see the notes after them.", "values": {"formation_energy_eV_per_atom": -1.798, "energy_above_hull_meV_per_atom": 5, "cohesive_energy_eV_per_atom": 3.33, "band_gap_eV": 1.04, "gap_is_direct": true, "least_direct_gap_eV": 1.04, "density_g_per_cm3": 4.55, "volume_Å3_per_atom": 41.7, "magnetic_order": "ferromagnetic", "kind_of_order_is_decided_in_this_method": false, "net_moment_μB_per_formula_unit": 7.0, "formation_energy_with_spin_orbit_eV_per_atom": -1.778, "band_gap_with_spin_orbit_eV": 0.75, "dimensions_of_bonding": 3, "is_polar": false, "nearest_neighbours_Å": {"Eu–I": 3.2, "K–I": 3.48}, "neighbours": {"K": "8 I (2 at 3.48, 4 at 3.61 and 2 at 4.06 Å)", "Eu": "6 I (2 at 3.20 and 4 at 3.24 Å) [EuI₆ octahedron]", "I1": "2 Eu at 3.20 Å and 2 K at 3.48 Å", "I2": "2 Eu at 3.24 Å (92° apart) and 3 K (2 at 3.61 and 1 at 4.06 Å)"}, "lowest_mixture_of_other_formulas": [{"formula": "KEu2I5", "space_group": "P2_1/c", "share_of_atoms": 0.8, "formation_energy_eV_per_atom": -1.83, "structure_is_from": "the Materials Project"}, {"formula": "KI", "space_group": "Fm-3m", "share_of_atoms": 0.2, "formation_energy_eV_per_atom": -1.693, "structure_is_from": "the Materials Project"}], "energy_above_that_mixture_meV_per_atom": 5}, "structure": {"cell": {"a": 4.646, "b": 15.145, "c": 11.854}, "sites": [["K", "4c", 0, 0.2492, 0.25], ["Eu", "4a", 0, 0, 0], ["I", "4c", 0, 0.9201, 0.25], ["I", "8f", 0, 0.359, 0.5622]], "relaxed_in": "r²SCAN+rVV10", "before_relaxation": {"source": "a calculated one, made by putting other elements into a structure from the Materials Project or the Crystallography Open Database and relaxing it with the learned potential PET-OMat", "space_group": "Cmcm", "cell": {"a": 4.755, "b": 15.574, "c": 12.07}, "sites": [["K", "4c", 0, 0.2508, 0.25], ["Eu", "4a", 0, 0, 0], ["I", "4c", 0, 0.9211, 0.25], ["I", "8f", 0, 0.363, 0.5608]]}}, "notes_on_the_results": {"notes": ["Through its 6 I, Eu shares edges with 2 Eu, and corners with 2 Eu (Eu–I–Eu 136°). That count leaves out K.", "The relaxed crystal is itself among the listed phases, one built by analogy with a form of KSrI₃.", "The magnetic order is undecided, since the lowest states are too close to rank with confidence.", "The gap depends on the order: in r²SCAN+rVV10 and on the same k-points, another state, with opposed spins and no net moment, has a gap that is 0.12 eV wider.", "The band gap is direct, at the zone-boundary point k = (0, 1, 0). Both edges of the gap belong to the majority spin. The valence bands are as high at Γ, to within 0.01 eV. r²SCAN puts europium's filled 4f states too high, so the real gap may be much wider than r²SCAN's. Here k is in the reciprocal axes of the conventional cell."], "on_the_method": {"known_error": "On compounds with a large volume per atom in our tests, it missed measured formation enthalpies by 0.06 eV per atom and volumes by 1.7% on average. Its competing phases and elements may have used any of our builds. Put on one zero, their energies agreed within 0.13 meV per atom in nine of ten, but about one magnetic run in fifty ended in another state."}}, "run_times": {"relaxation_and_ground_state": ["Our DFT code, r²SCAN+rVV10 single point, 11 runs (spin-polarised): from 17 s (10 atoms, 24 k-points, light settings) to 47 s (20 atoms, 12 k-points, light settings) on 4 vCPUs (Intel Xeon), summing to 5.3 min.", "Our DFT code, r²SCAN+rVV10 single point, 4 runs (spin-polarised, light settings): from 6 s (20 atoms, 12 k-points) to 51 s (40 atoms, 16 k-points) on 16 vCPUs, summing to 82 s.", "Our DFT code, r²SCAN+rVV10 relaxation, 5 runs (spin-polarised): from 10 s (10 atoms, 96 k-points, 2 steps) to 93 s (20 atoms, 48 k-points, 2 steps) on 16 vCPUs, summing to 3.5 min.", "Our DFT code, r²SCAN+rVV10 single point with band energies, 2 runs (10 atoms, 96 k-points, spin-polarised): 11 s (bands at 8 k-points) and 42 s (bands at 49 k-points) on 16 vCPUs.", "Our DFT code, r²SCAN+rVV10 single point with band energies (10 atoms, 20 k-points, bands at 10 k-points, spin-polarised): 36 s on 4 vCPUs (Intel Xeon).", "Our DFT code, r²SCAN+rVV10+SOC single point with band energies, 2 runs (10 atoms, 20 k-points): 48 s (bands at 10 k-points) and 67 s (with a search for the band edges over many further k-points) on 16 vCPUs (Intel Xeon).", "Together these used 2.4 vCPU-hours."]}}